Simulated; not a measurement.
{"formula": "CoMnGaO4", "space_group": "P4_122", "property": "magnetic ordering temperature, exchange couplings and magnons", "method": {"name": "r²SCAN linear response, with a classical Monte Carlo", "program": "The DFT code and UppASD 6.0.2"}, "notes": ["The spins are turned slightly, with all the electrons free to relax, and the energy is mapped on E = −Σ J e·e over pairs of unit vectors, so a positive J favours parallel spins.", "In a ferrimagnet the Curie–Weiss temperature describes only the susceptibility far above the transition, and says little about the transition itself.", "The response leaves out the U with which the crystal was relaxed.", "The Curie–Weiss temperature is much rougher than an ordering temperature, and can have the wrong sign where couplings compete.", "A coupling's neighbours are the number of such pairs that an atom of its first site has, on average.", "The remaining notes are on the crystal's structure and ground state.", "In our tests on oxides, the gap in r²SCAN with a U missed measured ones by 0.5 eV on average, and was about as often too wide as too narrow.", "r²SCAN+U can choose the wrong magnetic order, or give one to a crystal that really has none."], "caution": "Some of these results are doubtful; see the notes after them.", "values": {"curie_temperature_K": 141, "mean_field_temperature_K": 216, "curie_weiss_temperature_K": -279, "model_keeps_the_order": true, "magnon_bandwidth_meV": 40, "spin_wave_stiffness_meV_Å2": 332, "exchange_stiffness_pJ_per_m": 1.8, "mean_spins_with_what_they_induce_μB": {"Co": 2.96, "Mn": 3.96}, "chief_couplings": [{"pair": "Mn–Mn", "distance_Å": 3.02, "neighbours": 2, "spins": "parallel", "J_meV": -3.2}, {"pair": "Co–Mn", "distance_Å": 3.43, "neighbours": 2, "spins": "opposed", "J_meV": -12.9}, {"pair": "Co–Mn", "distance_Å": 3.43, "neighbours": 2, "spins": "opposed", "J_meV": -8.7}, {"pair": "Co–Mn", "distance_Å": 3.6, "neighbours": 2, "spins": "opposed", "J_meV": -10.4}, {"pair": "Co–Co", "distance_Å": 3.63, "neighbours": 2, "spins": "parallel", "J_meV": -1.3}, {"pair": "Co–Co", "distance_Å": 3.66, "neighbours": 2, "spins": "parallel", "J_meV": -2.7}, {"pair": "Co–Co", "distance_Å": 5.81, "neighbours": 4, "spins": "parallel", "J_meV": -0.46}]}, "measured": ["Measured on CoMnGaO4 (spinel, Fd-3m): Curie-Weiss temperature -264 K."], "structure": {"cell": {"a": 5.81, "c": 8.808}, "sites": [["Co", "4c", 0.2483, 0.2483, 0.375], ["Mn", "4a", 0, 0.2523, 0], ["Ga", "4b", 0.5, 0.2508, 0], ["O", "8d", 0.0298, 0.2484, 0.752], ["O", "8d", 0.2502, 0.4804, 0.9841]], "relaxed_in": "r²SCAN+U (U = 2.3 eV on Co and 1.7 eV on Mn)", "starting_structure": "a calculated one from the Open Quantum Materials Database"}, "ground_state": {"method": "r²SCAN+U", "program": "dft", "energy_above_hull_meV_per_atom": 19, "magnetic_order": "ferrimagnetic"}, "notes_on_the_results": {"notes": ["In this calculation it is an insulator, with a gap of 0.20 eV. That is judged on a k-mesh, between whose points so narrow a gap may close.", "All of one atom's couplings add up to: Co +53.5, Mn +57.9 meV. In such a sum each counts as positive where it favours this order. The model fades them out between 7 and 14 Å, and each sum is of the faded ones, though the chief couplings are given whole. In the model, parallel spins lie 66 meV per spin above this order, with the structure held.", "In the model this order is stable against every small turn, so no spiral, canting or other order lies lower.", "The magnons are from linear spin-wave theory without anisotropy. Their stiffness is the geometric mean of three principal values that run from 280 to 460 meV Å².", "The response is on a k-mesh of 108 points, with a smearing of 0.05 eV. The DFT code warned that this smearing is too wide for a gap on that mesh, so the couplings may be far from those at 0 K.", "With the same couplings, quantum spins that all had one S would have mean-field and Curie–Weiss temperatures (S + 1)/S times as large as these classical ones. But the model's moments differ in size, and if the real spins do too, no such factor holds.", "For Cr, Mn, Fe and Ni, r²SCAN's couplings are usually too strong (judging by Alaei et al., arXiv:2504.15764). Classical spins order too low, which partly hides that in the temperature."]}, "run_times": {"this_property": ["r²SCAN single point (28 atoms, 75 k-points, spin-polarised, light settings): 60 s on 4 vCPUs (AMD EPYC).", "r²SCAN single point with exchange couplings (28 atoms, 108 k-points, spin-polarised): 4.5 min on 16 vCPUs (Intel Xeon).", "UppASD, classical Heisenberg Monte Carlo temperature scan with the model's ground state and spin waves (8 spins and 1,248 couplings per cell, supercells of some thousands of spins): 3.0 min on 2 vCPUs (AMD EPYC).", "Together these used 82 vCPU-minutes."]}}